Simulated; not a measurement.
{"formula": "CaSc3", "space_group": "P-6m2", "property": "orbital make-up of the electronic states", "method": {"name": "r²SCAN, with Löwdin's projections of the states", "program": "our DFT code", "known_error": "In our tests on 61 crystals, our DFT code and VASP agreed within 0.05 eV on a centre and 1 point on a share nine times in ten, but another choice of orbitals often changes a share by 10 to 60% of itself, and typically moves a centre by 0.1 eV, or by 0.3 for an early metal's d and 0.7 for a metal's p."}, "notes": ["Our DFT code projects the states on free atoms' orbitals, made orthogonal by Löwdin's method, and our own script averages over energy, so counts and shares are approximate.", "A shell's centre is the mean energy of the middle 80% of its filled states, over all its element's atoms, and its marks are the means around their 10% and 90% points. Its count includes its share of the bonds, so a formally empty shell has one too.", "Energies are from the Fermi level, and states are counted down to −17 eV. A shell may have gaps between its marks, so its centre is a mean and needn't be a level. Weight in a distant band can pull a mark far out, and the centre too.", "Densities of states are of both spins, and are converged to about 5%, except beside narrow peaks and in dips. Those at the Fermi level are averaged over about 0.1 eV, so beside a steep edge they take in its tail.", "The rest of the states lies in shells that aren't named, such as most elements' outer s, or in no orbital, as between the atoms. Most metals' empty p shells aren't projected on, so their neighbours' counts and shares take in part of that weight.", "The empty d shell of Ca is projected on for the shares, and not for the counts.", "The d shells of Ca and Sc are wide enough to take in part of the neighbours' states, so their weight in the filled states and at the Fermi level can be too high.", "The remaining notes are on the crystal's structure and ground state.", "r²SCAN can give a metal moments that are too large, or that the real one lacks, and can choose the wrong order."], "values": {"filled_shells": {"Sc 3d": {"electrons_per_atom": 1.9, "centre_eV": -0.7, "lower_mark_eV": -1.8, "upper_mark_eV": -0.1}}, "states_at_the_fermi_level_per_eV_per_atom": 0.77, "mean_states_per_eV_per_atom_in_ranges_from_the_fermi_level": {"−1.5 to 0 eV": 1.18, "−0.3 to 0 eV": 1.53, "0 to 0.3 eV": 0.55, "0 to 1.5 eV": 1.42}, "shares_at_the_fermi_level_percent": {"Sc 3d": 70, "Ca 3d": 13, "the rest": 16}, "states_at_the_fermi_level_per_eV_per_atom_of_its_element": {"Ca 3d": 0.41, "Sc 3d": 0.73}}, "structure": {"cell": {"a": 3.396, "c": 11.216}, "sites": [["Ca", "1a", 0, 0, 0], ["Sc", "1b", 0, 0, 0.5], ["Sc", "2h", "1/3", "2/3", 0.272]], "relaxed_in": "r²SCAN", "starting_structure": "a calculated one from the Alexandria database"}, "ground_state": {"method": "r²SCAN", "program": "our DFT code", "energy_above_hull_meV_per_atom": 121, "magnetic_order": "antiferromagnetic"}, "notes_on_the_results": {"notes": ["Within 1.5 eV of the Fermi level the density of states, per eV and atom and averaged over about 0.1 eV, is highest (2.44) at the upper end of that range. Within 1.5 eV of the Fermi level it is lowest (0.52) at +0.10 eV."]}, "run_times": {"this_property": ["Our DFT code, r²SCAN single point with density of states, 2 runs (4 atoms, 576 k-points, 2,904-point k-mesh for the density of states, spin-polarised): 31 to 56 s each on 16 vCPUs (Intel Xeon).", "Of these, the runs added for the analysis of the shells (methods run: r²SCAN) used 15 vCPU-minutes.", "Of these, the runs added for the analysis of the Fermi level (methods run: r²SCAN) used 8.3 vCPU-minutes.", "A calculation may also rest on runs that weren't added for it."]}}